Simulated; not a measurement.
{"formula": "VZn2", "space_group": "I4/mmm", "property": "magnetic moments under pressure", "method": {"name": "r²SCAN, from cells of slightly less and more volume with the shape and atoms relaxed, at 0 K", "program": "dft", "known_error": "In our tests of r²SCAN on three strongly magnetic metals, the net moment's fall with pressure was within 12% of the measured one in two of them, but three times too small in YFe₂, and in 29 crystals whose d ln m/d ln V was 1 or more, another meta-GGA found no magnetic order in half, and typically differed by a factor of two in the rest."}, "notes": ["r²SCAN can give V, Cr or Mn moments that are too large, or that the real metal lacks, and may then make it far too soft. In one test, on ten metals in which a third or more of the atoms were of those elements and had at least 1 μB, three bulk moduli were 24 to 43% below the measured ones, and the rest within 18%.", "The remaining notes are on the crystal's structure and ground state.", "r²SCAN's large moments on V made several metals' volumes over 5% too large in our tests."], "caution": "The crystal's structure or ground state is in some doubt; see the notes after the results.", "values": {"log_moment_slope_with_log_volume": 1.98, "hydrostatic_bulk_modulus_GPa": 111}, "structure": {"cell": {"a": 2.627, "c": 12.012}, "sites": [["V", "2a", 0, 0, 0], ["Zn", "4e", 0, 0, 0.3327]], "relaxed_in": "r²SCAN", "starting_structure": "a calculated one from the Alexandria database"}, "ground_state": {"method": "r²SCAN", "program": "dft", "energy_above_hull_meV_per_atom": 0, "magnetic_order": "antiferromagnetic"}, "notes_on_the_results": {"notes": ["With 2% less and more volume (steps of 0.02 in ln V), and the shape and atoms relaxed, in the same magnetic order, the pressure changes by +2.32 and −2.11 GPa, which is a bulk modulus of 111 GPa. Each 1% of volume changes a by 0.36% and c by 0.27%.", "The integral of the spin density's size, which is 0.64 μB per atom, changes by −4.03% when squeezed and by +3.89% when stretched, so d ln m/d ln V is 1.98.", "The remaining notes are on the crystal's structure and ground state.", "Only some starts reach its moments, and DFT often gives such a metal moments that the real one lacks, so this one's may not be real.", "In its magnetic order, a distortion strains the crystal by up to 1.0%, which is averaged out in the structure that is given."]}, "run_times": {"this_property": ["r²SCAN relaxation in a fixed cell, 8 runs (6 atoms, 1,080 k-points, spin-polarised): from 10 s (1 step) to 18 s (3 steps) on 16 vCPUs (AMD EPYC), summing to 1.7 min."]}}